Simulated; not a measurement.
{"material": "amorphous Al₆₃Si₃₇ oxynitride with 11% N", "nominal_atomic_percent": {"Al": 24.26, "N": 6.76, "O": 54.73, "Si": 14.25}, "how_its_cells_were_made": "The learned potential PET-MAD-S 1.6 cooled 6 melts of about 103 atoms (starting temperature 3700 to 4100 K) at 81 to 91 K/ps, with its pressure corrected to DFT's, to 45% of their starting temperature, and then to 300 K in a few ps. VASP, in r²SCAN+rVV10 without spin, then relaxed each glass's atoms and volume at 0 K. Springs kept the hot anions from pairing. So fast a quench leaves more disorder than a real glass has, and the composition may really crystallise or unmix.", "cell": "Number 6 of 6. One cell's values scatter about the glass's.", "atoms_in_the_cell": {"Al": 25, "N": 7, "O": 57, "Si": 15}, "structure": {"method": "A learned potential's quench, last relaxed in r²SCAN+rVV10 by our DFT code.", "cubic_cell_side_angstrom": 10.625, "positions_angstrom": {"Al": [[6.77, 3.17, 3.98], [7.88, 8.11, 0.98], [0.09, 9.72, 5.66], [3.03, 9.24, 6.65], [9.86, 0.98, 2.7], [10.32, 8.42, 2.38], [3.23, 0.13, 4.67], [10.15, 3.08, 7.6], [0.27, 2.14, 10.52], [9.45, 4.85, 9.96], [9.37, 10.46, 0.26], [6.65, 0.16, 9.72], [8.7, 4.81, 5.52], [1.28, 6.12, 1.6], [6.73, 0.31, 2.08], [3.05, 3.92, 0.81], [1.54, 4.77, 9.2], [7.13, 5.38, 0.35], [6.07, 9.83, 6.23], [4.36, 0.23, 8.22], [1.99, 5.17, 3.91], [8.85, 0.31, 7.71], [6.87, 2.22, 7.18], [2.95, 1.19, 1.2], [9.15, 5.57, 2.82]], "N": [[4.35, 10.49, 6.37], [10.6, 3.56, 9.36], [3.53, 7.51, 6.94], [5.35, 9.72, 1.92], [5.17, 7.1, 3.19], [6.56, 9.73, 4.37], [5.8, 3.37, 8.22]], "O": [[5.81, 6.66, 5.7], [0.32, 5.46, 2.89], [1.91, 5.42, 7.61], [6.06, 8.55, 7.42], [1.68, 5.08, 0.34], [1.01, 2.26, 7.16], [10.26, 10.05, 1.87], [3.5, 5.58, 5.09], [9.59, 0.07, 4.7], [7.76, 9.87, 1.03], [0.23, 8.31, 3.99], [2.65, 1.78, 5.09], [9.57, 1.57, 0.94], [8.84, 5.15, 1.0], [4.27, 5.21, 1.21], [6.49, 3.91, 0.85], [4.19, 2.48, 0.95], [2.81, 1.07, 2.96], [3.9, 7.8, 0.75], [8.1, 0.89, 3.13], [7.83, 10.39, 6.38], [6.03, 2.1, 2.73], [8.66, 2.07, 7.58], [8.37, 10.62, 9.35], [0.36, 0.42, 9.84], [1.8, 2.38, 0.65], [0.42, 2.03, 3.35], [7.77, 5.02, 9.27], [7.08, 1.91, 5.31], [1.82, 9.88, 5.52], [2.62, 6.47, 2.67], [3.01, 10.26, 0.52], [10.26, 8.15, 6.38], [5.62, 6.07, 8.2], [1.32, 6.4, 5.29], [5.61, 4.46, 4.14], [7.35, 4.58, 6.61], [6.7, 7.01, 0.5], [3.86, 9.24, 4.07], [2.54, 3.76, 2.78], [3.8, 1.66, 8.96], [6.46, 1.29, 0.46], [8.27, 4.2, 3.83], [3.24, 4.06, 9.48], [6.21, 0.74, 8.08], [0.87, 8.57, 9.12], [3.46, 3.36, 6.95], [9.97, 4.39, 6.54], [10.49, 6.21, 9.5], [1.55, 3.77, 4.97], [10.53, 10.42, 7.42], [9.25, 8.46, 10.43], [5.12, 9.82, 9.78], [2.53, 10.12, 8.17], [9.25, 6.28, 4.69], [0.64, 7.63, 1.01], [8.85, 7.41, 2.32]], "Si": [[0.99, 10.12, 8.66], [5.23, 7.23, 7.13], [10.61, 7.69, 10.09], [5.3, 8.91, 3.43], [5.08, 5.92, 4.47], [4.12, 6.64, 1.88], [7.89, 0.25, 4.72], [2.58, 6.22, 6.41], [4.35, 9.36, 0.6], [10.51, 7.2, 5.14], [5.77, 2.58, 1.19], [1.95, 2.43, 3.62], [2.13, 2.87, 6.21], [4.12, 3.13, 8.45], [6.63, 4.81, 8.04]]}}, "density": {"method": "The volume that VASP's r²SCAN+rVV10 gave after the learned potential's quench.", "known_error": "It was 4% from the measured density (root mean square) in 45 oxide glasses and dense films.", "g_per_cm3": 2.92}, "thermal_conductivity": {"method": "Calculated by the harmonic theory of Allen and Feldman, in r²SCAN+rVV10 without spin, by our plane-wave PAW DFT code. That relaxed the cell's atoms again at its volume, to 0.003 eV/Å, and found its force constants by perturbation theory, at 500 eV and Γ. They were interpolated to 4×4×4 wavevectors, with the long-ranged forces of the Born charges. A mode's diffusivity sums its couplings to the others by the heat flux, and we gave that sum's delta function a Gaussian's standard deviation of 1.5 meV, which is four spacings of the lower half of the modes. The modes have Bose–Einstein statistics, and the structure is frozen at every temperature. Anharmonicity, the long free paths of sound waves, any electrons' heat and a film's interfaces are left out.", "known_error": "It usually reads low, and it failed its check on films. For about 55 bulk oxide glasses at room temperature, it gave a median 0.8 of the measured value, and 0.65 to 1.1 for eight in ten. About a quarter of those were measured as diffusivities, which we multiplied by our own heat capacities. For 19 oxide and nitride films the median was 0.8 too, but that range was 0.5 to 1.6, and it predicted the changes between one laboratory's films no better than assuming none. In–Zn and In–Ga–Zn oxides read 0.45 to 0.75, and no oxide of Hf or Zr could be checked. Other temperatures are nearly unchecked, and the cold values can be much lower still, as Si₃N₄'s was at 100 K.", "at_300_k_w_per_m_k": 1.22, "along_x_y_and_z_at_300_k_w_per_m_k": [1.13, 1.3, 1.24], "by_temperature_w_per_m_k": {"100 K": 0.499, "150 K": 0.764, "200 K": 0.965, "250 K": 1.11, "300 K": 1.22, "400 K": 1.37, "500 K": 1.46, "600 K": 1.51}}, "dielectric_response": {"method": "Perturbation theory in r²SCAN+rVV10 by our DFT code, on a shifted 2×2×2 mesh, with the ions' part from the harmonic modes at Γ. One soft mode can dominate that part in a cell.", "known_error": "These weren't themselves checked against measurements. In 356 oxide cells both constants were a median 2% above those of a method in VASP, whose static constant erred by about 25% against measured oxides. That one was 1.6 to 1.8 times too high for five of nine films with much La or Zr, and only 0.4 to 0.6 of the four highest measured constants, those of Nb₂O₅, SrTa₂O₆, LaLuO₃ and a bismuth borate.", "electronic_dielectric_constant": 2.77, "static_dielectric_constant": 8.81, "mean_born_charges_e": {"Al": 2.77, "N": -2.09, "O": -1.8, "Si": 3.21}}, "run_times": ["r²SCAN+rVV10 relaxation, perturbation theory with a field and Allen–Feldman sums in our DFT code (104 atoms): 396 s on 16 vCPUs (AMD EPYC)."]}